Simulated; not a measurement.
{"formula": "BaSn3S4", "space_group": "Cmcm", "property": "Mössbauer parameters", "of": {"nucleus": "119Sn"}, "method": {"name": "r²SCAN+rVV10", "program": "dft", "known_error": "In our tests its isomer shifts missed 27 measured ones by 0.12 mm/s on average, and its splittings were typically a quarter off, and too large for tin(II)."}, "notes": ["The parameters are for atoms at rest. Velocities are for the γ ray of 23.87 keV. The splitting has the sign of eQVzz, for the excited level's tabulated quadrupole moment Q of −132 mb (Stone, IAEA, INDC(NDS)-0833, 2021). A site's number counts its element's sites in the structure's order.", "The isomer shift is against CaSnO₃ or SnO₂, from the density at the nucleus by a straight line that is fitted to the measured shifts of 27 sites. How well it ranks similar crystals hasn't been tested.", "Spin–orbit coupling is left out, which can move the gradients at and beside Sn. In our tests it moved some heavy elements' by next to nothing, and Bi's in Bi₂Se₃ by over half."], "caution": "The crystal's structure or ground state is in some doubt; see the notes after the results.", "structure": {"cell": {"a": 9.304, "b": 8.167, "c": 11.804}, "sites": [["Ba", "4c", 0, 0.1873, 0.25], ["Sn", "4c", 0, 0.7292, 0.25], ["Sn", "8e", 0.2989, 0, 0], ["S", "8f", 0, 0.2778, 0.5061], ["S", "8g", 0.1969, 0.5101, 0.25]], "relaxed_in": "r²SCAN+rVV10", "starting_structure": "a calculated one from the Open Quantum Materials Database"}, "values": {"sites": {"Sn1": {"isomer_shift_mm_per_s": 3.14, "quadrupole_splitting_mm_per_s": 1.88, "Vzz_1e21_V_per_m2": -21.1, "asymmetry": 0.7, "Vzz_axis": "along b"}, "Sn2": {"isomer_shift_mm_per_s": 3.39, "quadrupole_splitting_mm_per_s": 1.22, "Vzz_1e21_V_per_m2": -14.3, "asymmetry": 0.43, "Vzz_axis": "along a"}}, "mean_isomer_shift_mm_per_s": 3.31}, "ground_state": {"method": "r²SCAN+rVV10", "program": "dft", "energy_above_hull_meV_per_atom": 60, "magnetic_order": "none"}, "notes_on_the_results": {"notes": ["By Löwdin's projections, Sn1's valence shell holds 1.71 s and 1.81 p electrons, of which the p orbital along the axis of Vzz holds 0.76 electrons, and the two across it 0.52 each on average; Sn2's valence shell holds 1.80 s and 1.72 p electrons, of which the p orbital along the axis of Vzz holds 0.68 electrons, and the two across it 0.52 each on average. These counts move charge from anions to cations, so they compare only between sites with like neighbours, and to about 0.03 electron. In our tests such counts followed large changes of a gradient, but not always those of about 10%. In a few test crystals an s electron was worth about +3.6 mm/s of shift, and a p electron −0.4.", "The remaining notes are on the crystal's structure and ground state.", "Another structure of this formula, one from the Materials Project in space group Pm, lies 17 meV per atom below the crystal.", "In r²SCAN+rVV10, a gap as narrow as this crystal's is often half the real one, or less."]}, "run_times": {"this_property": ["r²SCAN+rVV10 single point with electric field gradients (16 atoms, 96 k-points): 11 s on 16 vCPUs (AMD EPYC).", "r²SCAN+rVV10 single point (16 atoms, 96 k-points): 13 s on 16 vCPUs (AMD EPYC).", "Together these used 6.4 vCPU-minutes."]}}